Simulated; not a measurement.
{"formula": "Ta2VPtN", "space_group": "P4/mmm", "property": "optical response and colour of a metal", "method": {"name": "r²SCAN", "program": "dft", "known_error": "In our tests on 21 metals, its reflectance near 633 nm missed the measured one by 4 percentage points in the median, but by 19 to 28 in copper, TiN and AuAl₂, and in an earlier test by 38 in VN."}, "notes": ["The spectrum is that of independent particles, without local fields or spin–orbit coupling. The free electrons' damping isn't calculated, but taken as 0.1 eV. The transitions between bands are smeared by 0.1 eV, and their lifetimes, which would smooth peaks and dips, are left out.", "A reflectance is a flat surface's at normal incidence, and the colour is that of its mirror reflection in daylight. They and ε are means over polarisations. The film is free-standing and has that mean ε, and the sunlight is AM1.5G. The sphere is far smaller than the wavelength, and a value for a range is a mean over photon energy. The dip is the lowest clear local minimum from 390 to 750 nm, and its place is only rough.", "These are the figures of the magnetic order that is given, and can change much with that order. The plasma energy and colour can be far off if the moments are false.", "The lowest plasmon is taken as the first energy at which ε₁ rises through zero with an ε₂ under 2, or under 5 if that zero is sharp. The strongest peak of energy loss can lie far higher. Over 8 eV ε₁ often grazes zero, so the plasmon can be many eV wide, and another zero could have counted. Its energy hasn't been tested against measurement.", "The remaining notes are on the crystal's structure and ground state.", "r²SCAN can give a metal moments that are too large, or that the real one lacks, and can choose the wrong order."], "structure": {"cell": {"a": 4.191, "c": 3.992}, "sites": [["Ta", "2e", 0, 0.5, 0.5], ["V", "1a", 0, 0, 0], ["Pt", "1c", 0.5, 0.5, 0], ["N", "1b", 0, 0, 0.5]], "relaxed_in": "r²SCAN", "starting_structure": "a calculated one from the Alexandria database"}, "values": {"unscreened_plasma_energy_of_free_electrons_eV": 3.87, "least_unscreened_plasma_energy_over_polarisations_eV": 3.41, "polarisation_of_plasmon_and_onset": "across c", "lowest_plasmon_eV": 14.07, "interband_onset_eV": null, "reflectance_percent": {"450 nm": 52, "550 nm": 55, "633 nm": 51, "650 nm": 51}, "permittivity_at_633_nm": {"ε1": 6.8, "ε2": 22}, "dip_in_reflectance": {"wavelength_nm": 650, "reflectance_percent": 51}, "interband_ε2": {"0.5 eV": 59, "0.75 eV": 49, "1 eV": 23, "1.25 eV": 21, "1.5 eV": 22, "2 eV": 22, "3 eV": 16, "5 eV": 13}, "colour_CIELAB": {"L*": 78, "a*": -3, "b*": 1, "C*": 3}, "sunlight_absorbed_by_an_opaque_piece_percent": 44, "daylight_through_a_10_nm_film_percent": 19, "width_of_hyperbolic_range_eV": 0.0, "absorption_of_a_small_sphere_in_water_um2_per_um3": {"400 to 700 nm": 12, "700 to 1350 nm": 5.6}, "mean_interband_ε2_from_800_to_2500_nm": 33}, "ground_state": {"method": "r²SCAN", "program": "dft", "energy_above_hull_meV_per_atom": 54, "magnetic_order": "antiferromagnetic"}, "notes_on_the_results": {"notes": ["The free electrons' plasma energy is 3.87 eV (4.1 across c and 3.4 along c). The plasmon is given for light polarised across c, where the crystal conducts best. That polarisation's ε₁ first rises through zero at 1.12 eV, but with an ε₂ of 23 that is too damped to count as a plasmon. The lowest zero that is sharp, or has little loss, is the plasmon at 14.07 eV.", "Up to 8 eV, the mean ε₂ of the transitions between bands has a local peak of 13 at 5.0 eV. For light polarised across c, the ε₂ of the transitions between bands is already over 1 at 0.3 eV, the lowest energy that is looked at, so no onset is given. A clear window, in which it stays under 1 just above the plasmon, is looked for only where the plasmon lies under 5 eV.", "The absorption of a small sphere of it in water has no strong, clear peak between 0.5 and 5 eV, but rises to 36 μm² per μm³ by 5 eV. The sphere's plasmon needs ε₁ near −3.5 and a small ε₂.", "From 6.04 eV to 6.32 eV, ε₁ is negative for one polarisation and positive for another, and that is the widest of several such stretches. But to count as hyperbolic it has to be larger in size than ε₂ in both, and no such range is 0.05 eV wide. Within that stretch it comes nearest at 6.16 eV, where ε is 0.46 + 8.1i across c and −1.3 + 8.3i along c."]}, "run_times": {"this_property": ["r²SCAN single point with independent-particle optics (10 atoms, 648 k-points, 324-point k-mesh for the optics, 147 bands, k·p interpolation between the k-points, spin-polarised): 42 s on 16 vCPUs (AMD EPYC)."]}}